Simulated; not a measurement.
{"formula": "Sc2Ni9Cu", "space_group": "P4/mmm", "property": "orbital make-up of the electronic states", "method": {"name": "r²SCAN, with Löwdin's projections of the states", "program": "our DFT code", "known_error": "In our tests on 61 crystals, our DFT code and VASP agreed within 0.05 eV on a centre and 1 point on a share nine times in ten, but another choice of orbitals often changes a share by 10 to 60% of itself, and typically moves a centre by 0.1 eV, or by 0.3 for an early metal's d and 0.7 for a metal's p."}, "notes": ["Our DFT code projects the states on free atoms' orbitals, made orthogonal by Löwdin's method, and our own script averages over energy, so counts and shares are approximate.", "A shell's centre is the mean energy of the middle 80% of its filled states, over all its element's atoms, and its marks are the means around their 10% and 90% points. Its count includes its share of the bonds, so a formally empty shell has one too.", "Energies are from the Fermi level, and states are counted down to −12 eV, or −17 for Sc 3d. A shell may have gaps between its marks, so its centre is a mean and needn't be a level. Weight in a distant band can pull a mark far out, and the centre too.", "Densities of states are of both spins, and are converged to about 5%, except beside narrow peaks and in dips. Those at the Fermi level are averaged over about 0.1 eV, so beside a steep edge they take in its tail.", "The rest of the states lies in shells that aren't named, such as most elements' outer s, or in no orbital, as between the atoms. Most metals' empty p shells aren't projected on, so their neighbours' counts and shares take in part of that weight.", "The d shell of Sc is wide enough to take in part of the neighbours' states, so its weight in the filled states and at the Fermi level can be too high.", "The remaining notes are on the crystal's structure and ground state.", "r²SCAN can give a metal moments that are too large, or that the real one lacks, and can choose the wrong order."], "structure": {"cell": {"a": 3.632, "c": 10.775}, "sites": [["Sc", "2g", 0, 0, 0.3273], ["Ni", "1c", 0.5, 0.5, 0], ["Ni", "2e", 0, 0.5, 0.5], ["Ni", "2h", 0.5, 0.5, 0.3288], ["Ni", "4i", 0, 0.5, 0.1543], ["Cu", "1a", 0, 0, 0]], "relaxed_in": "r²SCAN", "starting_structure": "a calculated one from the Alexandria database"}, "values": {"filled_shells": {"Sc 3d": {"electrons_per_atom": 2.1, "centre_eV": -2.6, "lower_mark_eV": -4.4, "upper_mark_eV": -0.7}, "Ni 3d": {"electrons_per_atom": 8.9, "centre_eV": -1.92, "lower_mark_eV": -3.6, "upper_mark_eV": -0.7}, "Cu 3d": {"electrons_per_atom": 9.7, "centre_eV": -2.9, "lower_mark_eV": -4.3, "upper_mark_eV": -1.1}}, "states_at_the_fermi_level_per_eV_per_atom": 0.84, "mean_states_per_eV_per_atom_in_ranges_from_the_fermi_level": {"−1.5 to 0 eV": 1.97, "−0.3 to 0 eV": 0.76, "0 to 0.3 eV": 0.73, "0 to 1.5 eV": 0.41}, "shares_at_the_fermi_level_percent": {"Ni 3d": 76, "Sc 3d": 6, "Cu 3d": 4, "the rest": 14}, "states_at_the_fermi_level_per_eV_per_atom_of_its_element": {"Sc 3d": 0.28, "Ni 3d": 0.85, "Cu 3d": 0.44}}, "ground_state": {"method": "r²SCAN", "program": "our DFT code", "energy_above_hull_meV_per_atom": 67, "magnetic_order": "ferromagnetic"}, "notes_on_the_results": {"notes": ["Within 1.5 eV of the Fermi level the density of states, per eV and atom and averaged over about 0.1 eV, is highest (3.00) at −1.40 eV. Within 1.5 eV of the Fermi level it is lowest (0.11) at +0.80 eV."]}, "run_times": {"this_property": ["Our DFT code, r²SCAN single point with density of states (12 atoms, 400 k-points, 1,944-point k-mesh for the density of states, spin-polarised): 52 s on 16 vCPUs (AMD EPYC)."]}}